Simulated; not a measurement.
{"formula": "CaAgP", "space_group": "Pnma", "property": "electric field gradients and quadrupole couplings", "method": {"name": "r²SCAN", "program": "dft", "known_error": "In our tests on 74 crystals, 83 quadrupole couplings of various elements lay typically 10% from the measured ones, and within 25% four times in five, though small ones can be far off."}, "notes": ["The gradients are for atoms at rest. Vzz is the tensor's principal value of largest size. A coupling is the size of eQVzz/h, for the isotope's tabulated quadrupole moment Q (Stone, IAEA, INDC(NDS)-0833, 2021)."], "caution": "Some of these results are doubtful; see the notes after them.", "structure": {"cell": {"a": 7.143, "b": 4.18, "c": 8.02}, "sites": [["Ca", "4c", 0.0313, 0.25, 0.1828], ["Ag", "4c", 0.141, 0.25, 0.5596], ["P", "4c", 0.2527, 0.25, 0.8759]], "relaxed_in": "r²SCAN", "starting_structure": "a calculated one from the Open Quantum Materials Database"}, "values": {"sites": {"Ca": {"Vzz_1e21_V_per_m2": 0.83, "asymmetry": 0.36, "Vzz_axis": "at 14° to its shortest bond (to P)", "isotope": "43Ca", "quadrupole_coupling_size_MHz": 0.815, "highest_NQR_line_MHz": 0.172}, "Ag": {"Vzz_1e21_V_per_m2": -2.66, "asymmetry": 0.94}, "P": {"Vzz_1e21_V_per_m2": 5.46, "asymmetry": 0.51}}}, "ground_state": {"method": "r²SCAN", "program": "dft", "energy_above_hull_meV_per_atom": 12, "magnetic_order": "none"}, "notes_on_the_results": {"notes": ["Where the asymmetry is near 1, Vzz's sign and axis say little.", "The remaining notes are on the crystal's structure and ground state.", "The crystal lies 12 meV per atom above another structure of this formula, a measured one (COD 7209300) in space group P-62m.", "At its size, the gap in r²SCAN is typically 20 to 40% too narrow, by our tests, and can be under half the real one."]}, "run_times": {"this_property": ["r²SCAN single point with electric field gradients (12 atoms, 168 k-points): 15 s on 4 vCPUs (AMD EPYC)."]}}